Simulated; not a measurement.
{"what": "The passage of one In atom through monolayer 1H-WSe₂ with no defect.", "series": ["Metals through monolayer 1H-WSe₂ with no defect (the metal changes)", "In through monolayer 1H-WSe₂ with no defect, under biaxial tension (the strain changes)", "In through openings in monolayer 1H-WSe₂ (the opening changes)", "In through sheets with no defect (the sheet changes)"], "method": "Plane-wave PAW DFT in our DFT code, with a smooth cutoff about 450 eV, Gaussian smearing of 0.01 eV, a dipole correction and a search for lower electronic states at each minimum and top. Structures, and every value that names no other method, are from r²SCAN+rVV10 on Γ alone, at its own lattice constant. The values of HSE06+rVV10, rev-vdW-DF2, RPBE are single points at those structures, and not their own minima or saddles. HSE06's rVV10 has our DFT code's own fitted damping. RPBE has no dispersion. Each value under energies includes the change that r²SCAN+rVV10 gave on a Γ-centred 3×3 k-mesh. The periodic cell is neutral, with one guest, and the sheet free-standing, with no substrate, metal film or field. Energies are static, with no zero-point or thermal terms, and with collinear spin and no spin–orbit coupling.", "search": "The learned potential PET-MAD-S 1.6 proposed the structures: it dropped the atom on up to ten spots of each face (or of one, where they're alike) and put it at 16 random places in the sheet, all within 2.5 Å of the cell's middle, and relaxed 6 ways through, of which 2 had their minima relaxed in DFT. The minima and tops given here were then relaxed in r²SCAN+rVV10, with every atom free and the cell fixed, the tops by a climbing elastic band. The atom was also dropped on any of the usual sites that those lacked in r²SCAN+rVV10 itself. The path is the lowest over all those hops, which may be joined through copies by symmetry. Hops that looked far lower than the highest weren't climbed. No path was tried on which the atom stays behind in place of one of the sheet's, so a lower route may exist. The landings and the path were chosen on the coarser k-mesh. In choosing the deepest minimum, one more within 0.15 eV of the lowest was also compared on the finer one.", "lab_check": "The barriers are unchecked, as we found no measured one for a metal's passage through a known opening. Against related measurements, mostly on supported sheets or bulk crystals, r²SCAN+rVV10 missed two of our marks. Taking a top under the free atom's energy plus 0.3 eV as passable, it gave 4 of 5 reported outcomes (3 of them inferred with DFT's help), but not the only one that was blocked, Au at bilayer silica. For K on graphene it gave a binding 46% (0.46 eV) stronger, and a height just over 7% lower, than those on graphite, against marks of 25% and 7%. It met our marks on 6 bond lengths in graphene's holes (1.2% off on average; 4 are EXAFS fits of N-doped carbon powders) and on adatoms' sites and magnetism (5 of 6 right, but not Co's site).", "known_errors": "The search can miss a lower path or minimum. A second one, with other random starts and twice the effort, moved 5 of 58 random cases' barriers by over 0.1 eV: one down by 0.4 eV (53%), and four up by 8 to 14%. Another learned potential led DFT to a barrier over 0.1 eV lower in 2 of 27 (by 4 to 5%), and to such a deeper minimum in 1 of 28 (by 7% of its binding). Cells about twice as large moved 10 barriers by 0.05 eV on average (1.5% of their mean, but 45% of the smallest), and their binding energies by up to 7%, though the cases that depend most on the k-mesh weren't among them. In 4 cases VASP, on the same structures, differed by up to 0.02 eV in the barrier (at most 8%) and up to 0.13 eV in the binding energy (29% of that one).", "definitions": "A minimum counts if the guest has pulled none of the sheet's atoms from its place, or else only where no other was found. A landing is the lowest such one that an atom dropped from that side relaxed into, which can lie within the sheet, or at which the proposed paths stopped at over 2.2 Å from the middle on that side, if the way from there has the same top. A barrier is the path's top over that landing, so it leaves out the energy to get away again afterwards. The binding energy is the free atom's and the empty sheet's, less that of the deepest minimum that counts, which needn't lie on the path. A height is over the sheet's middle plane, as that lies about the atom. The solid metal is tetragonal In.", "empty_sheet": {"cell": "W27Se54", "unstrained_lattice_constant_A": 3.299, "faces_are_alike": true, "widest_straight_channel_radius_to_the_nuclei_A": 1.9, "cell_moment_muB": {"r²SCAN+rVV10": 0.0, "HSE06+rVV10": 0.0, "rev-vdW-DF2": 0.0, "RPBE": 0.0}, "highest_filled_and_lowest_empty_level_from_the_upper_vacuum_eV": {"r²SCAN+rVV10": [-5.34, -3.64], "HSE06+rVV10": [-5.56, -3.5]}}, "free_atom_moment_muB": {"r²SCAN+rVV10": 1.0, "HSE06+rVV10": 1.0, "rev-vdW-DF2": 1.0, "RPBE": 1.0}, "energies": {"barrier_from_above_eV": {"r²SCAN+rVV10": 5.38, "HSE06+rVV10": 5.21, "rev-vdW-DF2": 5.52, "RPBE": 5.81}, "binding_energy_eV": {"r²SCAN+rVV10": 0.91, "HSE06+rVV10": 0.92, "rev-vdW-DF2": 0.93, "RPBE": 0.39}, "top_over_the_free_atom_eV": {"r²SCAN+rVV10": 4.55, "HSE06+rVV10": 4.33, "rev-vdW-DF2": 4.81, "RPBE": 5.71}, "top_over_the_deepest_minimum_eV": {"r²SCAN+rVV10": 5.46, "HSE06+rVV10": 5.25, "rev-vdW-DF2": 5.73, "RPBE": 6.1}, "deepest_minimum_over_the_solid_metal_eV": {"r²SCAN+rVV10": 1.73}, "top_over_the_solid_metal_eV": {"r²SCAN+rVV10": 7.2}}, "agreement": {"barrier_from_above": "The 4 functionals span 0.60 eV (11% of r²SCAN+rVV10's value), and agree on the sign.", "binding_energy": "The 4 functionals span 0.54 eV (59% of r²SCAN+rVV10's value), and agree on the sign.", "top_over_the_free_atom": "The 4 functionals span 1.38 eV (30% of r²SCAN+rVV10's value), and agree on the sign."}, "rates": {"about": "log₁₀ of the passages a second of an atom at the upper landing, by Arrhenius's law with an assumed, and not calculated, attempt frequency of 10¹³ per second. It leaves out getting away on the far side, and the atom's leaving by easier ways.", "at_100_C": {"r²SCAN+rVV10": -59.7, "HSE06+rVV10": -57.4, "rev-vdW-DF2": -61.6, "RPBE": -65.5, "spread_in_decades": 8.1}, "at_400_C": {"r²SCAN+rVV10": -27.3, "HSE06+rVV10": -26.0, "rev-vdW-DF2": -28.3, "RPBE": -30.5, "spread_in_decades": 4.5}}, "landing_from_above": {"height_A": 3.89, "nearest_neighbours_A": {"Se": [2.97, 2.97, 2.97]}, "guest_hirshfeld_moment_muB": 0.02, "guest_bader_charge_e": 0.66, "largest_move_of_a_sheet_atom_A": 0.04, "cell_moment_muB": {"r²SCAN+rVV10": 1.0, "HSE06+rVV10": 1.0, "rev-vdW-DF2": 1.0, "RPBE": 1.0}, "about_the_moments": "On the finer k-mesh r²SCAN+rVV10 gives the cell 0.56 μB, so these moments, and the splitting of any levels, come partly from the coarser one.", "highest_filled_and_lowest_empty_level_from_the_upper_vacuum_eV": {"r²SCAN+rVV10": [-3.38, -3.29], "HSE06+rVV10": [-3.46, -3.15]}}, "deepest_minimum": {"height_A": 4.11, "nearest_neighbours_A": {"Se": [2.97, 2.97]}, "guest_hirshfeld_moment_muB": 0.34, "guest_bader_charge_e": 0.44, "largest_move_of_a_sheet_atom_A": 0.05, "cell_moment_muB": {"r²SCAN+rVV10": 1.0, "HSE06+rVV10": 1.0, "rev-vdW-DF2": 1.0, "RPBE": 1.0}, "highest_filled_and_lowest_empty_level_from_the_upper_vacuum_eV": {"r²SCAN+rVV10": [-3.6, -3.44], "HSE06+rVV10": [-3.63, -3.28]}}, "top_of_the_path": {"height_A": 1.15, "nearest_neighbours_A": {"Se": [2.39, 2.5, 2.81], "W": [2.61, 2.8, 3.07]}, "guest_hirshfeld_moment_muB": 0.08, "guest_bader_charge_e": 0.75, "sheet_bonds_opened": ["Se–W from 2.53 to 4.67 Å", "Se–W from 2.53 to 3.27 Å"], "sheet_bonds_made": ["Se–W from 4.16 to 2.76 Å", "Se–W from 4.16 to 2.83 Å"], "largest_move_of_a_sheet_atom_A": 1.38, "cell_moment_muB": {"r²SCAN+rVV10": 1.0, "HSE06+rVV10": 1.0, "rev-vdW-DF2": 1.0, "RPBE": 1.0}, "highest_filled_and_lowest_empty_level_from_the_upper_vacuum_eV": {"r²SCAN+rVV10": [-4.49, -4.1], "HSE06+rVV10": [-4.72, -3.99]}, "energy_of_bending_the_sheet_alone_eV": 6.9}, "path": {"about": "From above to below, in r²SCAN+rVV10, without the finer mesh. Energies count from the landing from above, and the images' include the smearing's entropy.", "steps": [{"minimum_eV": 0.0, "height_A": 3.89, "nearest_neighbours_A": {"Se": [2.97, 2.97, 2.97]}}, {"hop": "climbed", "top_eV": 5.4, "images_height_A": [3.89, 3.37, 2.68, 2.1, 1.67, 1.15, 0.68, 0.27, 0.0], "images_eV": [0.0, 0.92, 3.77, 4.36, 4.95, 5.4, 5.04, 4.71, 4.64], "images_cell_moment_muB": [1.0, 1.0, 1.0, 1.0, 1.0, 1.0, 1.0, 1.0, 1.0]}, {"minimum_eV": 4.64, "height_A": 0.0, "nearest_neighbours_A": {"W": [2.5, 2.7, 3.06, 3.13], "Se": [2.5, 2.51]}}, {"hop": "a copy of another by symmetry", "top_eV": 5.4, "images_height_A": [-0.0, -0.27, -0.68, -1.15, -1.67, -2.1, -2.68, -3.37, -3.89], "images_eV": [4.64, 4.71, 5.04, 5.4, 4.95, 4.36, 3.77, 0.92, 0.0], "images_cell_moment_muB": [1.0, 1.0, 1.0, 1.0, 1.0, 1.0, 1.0, 1.0, 1.0]}, {"minimum_eV": 0.0, "height_A": -3.89, "nearest_neighbours_A": {"Se": [2.97, 2.97, 2.97]}}], "higher_paths_tops_eV": [5.83]}, "structures": {"about": "Cartesian positions in Å, from r²SCAN+rVV10, of the guest and of 24 of the sheet's atoms about its way.", "cell": [[14.846, 8.572, 0.0], [-14.846, 8.572, 0.0], [0.0, 0.0, 17.0]], "empty": ["W 4.95 -0.95 0.00", "W 3.30 1.90 0.00", "Se 4.95 0.95 1.67", "Se 4.95 0.95 -1.67", "W 0.00 1.90 0.00", "Se 1.65 0.95 1.67", "Se 1.65 0.95 -1.67", "Se 0.00 3.81 1.67", "Se -1.65 -4.76 1.67", "Se -1.65 -4.76 -1.67", "W 0.00 -3.81 0.00", "Se 1.65 -4.76 1.67", "Se 1.65 -4.76 -1.67", "W -1.65 -0.95 0.00", "Se 0.00 -1.90 1.67", "Se 0.00 -1.90 -1.67", "W 3.30 -3.81 0.00", "W 1.65 -0.95 0.00", "Se 3.30 -1.90 1.67", "Se 3.30 -1.90 -1.67", "Se -3.30 -1.90 1.67", "Se -3.30 -1.90 -1.67", "Se -1.65 0.95 1.67", "Se -1.65 0.95 -1.67"], "landing_from_above": ["In 1.64 -0.95 3.91", "W 4.97 -0.93 0.01", "W 3.33 1.91 0.01", "Se 4.97 0.96 1.68", "Se 4.96 0.96 -1.67", "W -0.03 1.91 0.01", "Se 1.65 0.99 1.66", "Se 1.65 0.95 -1.64", "Se -0.01 3.82 1.66", "Se -1.65 -4.77 1.66", "Se -1.65 -4.76 -1.66", "W 0.01 -3.84 0.01", "Se 1.65 -4.79 1.68", "Se 1.65 -4.77 -1.67", "W -1.67 -0.92 0.01", "Se -0.03 -1.92 1.66", "Se 0.00 -1.91 -1.63", "W 3.29 -3.84 0.01", "W 1.65 -0.95 0.02", "Se 3.33 -1.93 1.66", "Se 3.30 -1.91 -1.64", "Se -3.31 -1.90 1.66", "Se -3.30 -1.90 -1.66", "Se -1.67 0.97 1.68", "Se -1.66 0.96 -1.67"], "deepest_minimum": ["In 0.00 1.17 4.11", "W 4.95 -0.94 0.00", "W 3.32 1.91 0.00", "Se 4.96 0.95 1.67", "Se 4.95 0.96 -1.67", "W 0.00 1.94 0.00", "Se 1.66 0.95 1.66", "Se 1.65 0.95 -1.65", "Se 0.00 3.81 1.69", "Se -1.65 -4.76 1.66", "Se -1.65 -4.76 -1.66", "W 0.00 -3.80 0.00", "Se 1.65 -4.76 1.66", "Se 1.65 -4.76 -1.66", "W -1.61 -0.98 -0.01", "Se 0.00 -1.91 1.70", "Se 0.00 -1.92 -1.70", "W 3.30 -3.81 0.00", "W 1.61 -0.98 -0.01", "Se 3.29 -1.90 1.66", "Se 3.29 -1.90 -1.66", "Se -3.29 -1.90 1.66", "Se -3.29 -1.90 -1.66", "Se -1.66 0.95 1.66", "Se -1.65 0.95 -1.65"], "top_of_the_path": ["In 1.46 -1.93 1.39", "W 5.25 -1.16 -0.07", "W 3.21 2.29 -0.09", "Se 4.81 0.92 1.47", "Se 4.84 0.90 -1.69", "W -0.08 2.02 0.00", "Se 1.62 1.17 1.65", "Se 1.60 1.12 -1.74", "Se -0.02 3.92 1.63", "Se -1.86 -4.93 1.81", "Se -1.64 -4.71 -1.57", "W -0.15 -3.94 0.30", "Se 1.66 -4.90 1.86", "Se 1.58 -4.70 -1.43", "W -1.83 -0.95 0.22", "Se -0.73 -2.10 2.33", "Se 0.12 -1.79 -1.07", "W 3.41 -3.96 0.17", "W 2.83 -0.24 -0.06", "Se 3.89 -2.09 1.96", "Se 3.42 -2.11 -1.61", "Se -3.57 -1.96 1.75", "Se -3.28 -1.93 -1.59", "Se -1.70 1.05 1.72", "Se -1.66 0.86 -1.59"]}, "run_times": ["relaxation with r²SCAN+rVV10 in our DFT code (3 atoms): 8 s on 8 vCPUs (AMD EPYC).", "starting structures, relaxed by the learned potential PET-MAD-S 1.6 (81 atoms): 38 s on 4 vCPUs (AMD EPYC).", "r²SCAN+rVV10 relaxations in our DFT code, with searches for lower electronic states, 11 runs (81 to 82 atoms): 138 to 460 s each on 16 vCPUs (AMD EPYC, AMD EPYC 9755, Intel Xeon).", "a search for resting places and paths, by the learned potential PET-MAD-S 1.6 (82 atoms): 888 s on 8 vCPUs (AMD EPYC).", "r²SCAN+rVV10 climbing elastic band in our DFT code, with a search for lower electronic states at its top, 3 runs (82 atoms): 2,187 to 3,383 s each on 16 vCPUs (AMD EPYC).", "single points in our DFT code, with searches for lower electronic states, by r²SCAN+rVV10, rev-vdW-DF2, RPBE, 5 runs (1 to 82 atoms): 237 to 1,427 s each on 16 vCPUs (AMD EPYC, AMD EPYC 9755, Intel Xeon).", "HSE06+rVV10 single point in our DFT code, started from r²SCAN+rVV10's, with searches for lower electronic states, 2 runs (82 atoms): 49 to 64 s each on one H200.", "HSE06+rVV10 single point in our DFT code, started from r²SCAN+rVV10's, with searches for lower electronic states, 3 runs (1 to 82 atoms): 30 to 42 s each on one H100.", "single points in our DFT code, with searches for lower electronic states, by r²SCAN+rVV10 (81 atoms): 399 s on 16 vCPUs (AMD EPYC).", "r²SCAN+rVV10 relaxation of the solid metal in our DFT code (1 atoms): 17 s on 8 vCPUs (AMD EPYC)."]}